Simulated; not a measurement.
{"formula": "Ba(OH)2·H2O", "space_group": "Pmc2_1", "property": "Bader charges", "method": {"name": "r²SCAN+rVV10, with Bader's analysis of the density", "program": "our DFT code", "known_error": "In our tests on over 100 crystals, our DFT code's and VASP's mean charges of an element differed by 0.01 e in the median, and by about 0.3 e at most, in perchlorates, where our DFT code's match a calculation with all the electrons."}, "notes": ["Sites are numbered by element in the order of the structure's list, and are given only where an element's atoms differ by 0.05 e or more.", "A Bader charge is not an oxidation state: in a salt it's usually smaller, and in an alloy it also counts how the atoms share the space.", "Our own script averages the atoms' charges, and gives any maximum of the density on a bond between two like atoms of a non-metal or metalloid to those atoms.", "The remaining notes are on the crystal's structure and ground state.", "A crystal with this formula and space group has been made, but this one began from another, predicted structure, and needn't have the same arrangement of atoms.", "The gap in r²SCAN+rVV10 is typically 20 to 30% too narrow, by our tests."], "structure": {"cell": {"a": 3.974, "b": 6.872, "c": 5.82}, "sites": [["Ba", "2a", 0, 0.1813, 0], ["O", "2a", 0, 0.2771, 0.5017], ["O", "2b", 0.5, 0.0128, 0.7416], ["O", "2b", 0.5, 0.4727, 0.9461], ["H", "2b", 0.5, 0.0965, 0.6082], ["H", "2b", 0.5, 0.4788, 0.7795], ["H", "4c", 0.1992, 0.3662, 0.4844]], "relaxed_in": "r²SCAN+rVV10", "starting_structure": "a calculated one from the Alexandria database"}, "values": {"mean_charges_e": {"Ba": 1.62, "O": -1.32, "H": 0.59}, "charges_of_unlike_sites_e": {"H1": 0.54, "H2": 0.57, "H3": 0.62}, "mean_basin_volumes_Å3": {"Ba": 23.7, "O": 16.1, "H": 1.9}}, "ground_state": {"method": "r²SCAN+rVV10", "program": "our DFT code", "energy_above_hull_meV_per_atom": 2, "magnetic_order": "none"}, "run_times": {"this_property": ["Our DFT code, r²SCAN+rVV10 single point with Bader charges (16 atoms, 224 k-points): 25 s on 4 vCPUs (Intel Xeon)."]}}